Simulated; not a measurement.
{"formula": "Si3N4", "space_group": "P6_3/m", "property": "point defect", "of": {"defect": "interstitial Au"}, "method": {"name": "DD-RSH-CAM supercell at one k-point, with the atoms relaxed from where r²SCAN left them after a search in PBEsol, and corrected for its size, with r²SCAN's changes of energy in a larger supercell of 168 atoms", "program": "VASP 6.6.1, with our DFT code for the band gap and the permittivities, and pydefect 0.10.1 for the correction", "known_error": "Only four levels of V to Ni in semiconductors were checked, which were 0.5 eV from measured ones on average and up to 1.2; those tests had no larger supercell, no relaxation in the hybrid and no 4d or 5d guest. This method failed a later check on impurities of many sorts, though it would have passed without the cases in Ge. It missed 6 of 24 measured levels, and we allowed at most a fifth. With each missed one put at a band edge, it was off by 19% of the gap on average, and a guess of mid-gap by 28%. That leaves out 82 more, which it hadn't settled or hadn't been run for. Of the 17 in hosts other than Ge it missed 3, and was off by 14%, against that guess's 25%."}, "notes": ["Each charge's spin was chosen at a k-point that splits degenerate levels, and in PBEsol unless another came close there, so a higher one may be the true one. Only its likeliest places were calculated, so a lower one may have been missed. Only the nearest neighbours are listed, so longer bonds may be left out.", "Spin–orbit coupling is left out, though it is strong in the 5d shell of Au, so any level or spin that involves that shell is less sure.", "The remaining notes are on the crystal's structure and ground state.", "The gap in r²SCAN is typically 20 to 30% too narrow, by our tests."], "caution": "Some of these results are doubtful; see the notes after them.", "structure": {"cell": {"a": 7.606, "c": 2.906}, "sites": [["Si", "6h", 0.1755, 0.4061, 0.25], ["N", "2c", "1/3", "2/3", 0.25], ["N", "6h", 0.3303, 0.2991, 0.25]], "relaxed_in": "r²SCAN", "starting_structure": "a measured one from the Crystallography Open Database"}, "values": {"host_band_gap_eV": 6.92, "stable_charges": [2, 1, 0, -1], "transition_levels": [{"charges": "+2/+1", "above_valence_band_eV": 0.1, "below_conduction_band_eV": 6.82}, {"charges": "+1/0", "above_valence_band_eV": 4.16, "below_conduction_band_eV": 2.75}, {"charges": "0/-1", "above_valence_band_eV": 4.41, "below_conduction_band_eV": 2.51}], "capture_of_a_carrier": {"charge_before": 0, "captures": "hole", "zero_phonon_line_eV": 4.16, "relaxation_energy_eV": 0.93, "mean_phonon_energy_meV": 77, "huang_rhys_factor": 12.1, "classical_barrier_to_nonradiative_capture_eV": 2.83, "emission_peak_if_radiative_eV": 3.24, "emission_width_at_300_K_eV": 0.66}}, "ground_state": {"method": "r²SCAN", "program": "our DFT code", "energy_above_hull_meV_per_atom": 0, "magnetic_order": "none"}, "notes_on_the_results": {"notes": ["Charges from +3 to −1 were calculated, in a supercell of 84 atoms whose images lie 9.6 Å apart. There, at one mean-value k-point, away from Γ, VASP relaxed 14 defect structures with PBEsol, and then, with r²SCAN, the best at each charge that the defect held. A relaxation stops, often at its first step in the second functional, once it is predicted to gain under 4 meV more in the first or 8 meV in the second, and that gain is counted. One that runs out of steps may have up to 50 meV left. The size correction (after Kumagai and Oba) uses a static permittivity of 7.7.", "VASP then relaxed the perfect cell and five of the defect's structures in DD-RSH-CAM, on the same lattice. The perfect cell's atoms moved by up to 0.01 Å, which gained 0.00 eV, and the defect's structures were given the same moves beforehand. The valence-band top is the perfect cell's highest level, moved by r²SCAN's step from its k-point to the true top. The gap of 6.92 eV is DD-RSH-CAM's by our DFT code on r²SCAN's structure, plus the 0.01 eV by which relaxing widened it at the cell's k-point. DD-RSH-CAM's share of exact exchange falls from 100% at short range to 25% at long range, which is the inverse of the crystal's electronic permittivity, and is half way between at 0.3 Å.", "With r²SCAN, VASP also relaxed the states that are stable or nearly so in a larger supercell, of 168 atoms whose images lie 13.2 Å apart, and corrected them likewise. That changed their energies by +0.04 eV at +2, +0.01 eV at +1, +0.03 eV at 0 and +0.04 eV at −1. DD-RSH-CAM wasn't run in that cell, and its energies at those charges are given the same changes.", "As the Fermi level rises through the gap, the defect's charge goes from +2 to +1, then 0, then −1. (+2/+1) lies 0.10 eV above the valence-band top and 6.82 eV below the conduction-band bottom. (+1/0) lies 4.16 eV above the valence-band top and 2.75 eV below the conduction-band bottom. (0/−1) lies 4.41 eV above the valence-band top and 2.51 eV below the conduction-band bottom.", "Counting from the valence-band top, the study from r²SCAN's energies, in HSE06's gap of 5.8 eV, has (+1/0) at 3.18 eV; (0/−1) at 3.39 eV. That puts (+1/0) 2.59 eV and (0/−1) 2.38 eV below HSE06's conduction-band bottom.", "At a charge of +2, with one unpaired electron and 37% of the atoms' spin on one Au, it has 6 N at 2.38 to 2.59 Å and 6 Si at 2.83 to 2.87 Å. At a charge of +1, it has 9 N at 2.36 to 2.85 Å and 3 Si at 2.75 Å. At a charge of 0, with one unpaired electron and 55% of the atoms' spin on one Au, it has 9 N at 2.54 to 2.87 Å and 9 Si at 2.70 to 3.09 Å. At a charge of −1, it has 9 Si at 2.63 to 3.10 Å and 9 N at 2.64 to 2.91 Å.", "The defect's own relaxation in DD-RSH-CAM gained 0.29 eV at +3, 0.06 eV at +2, 0.01 eV at +1, 0.02 eV at 0 and 0.01 eV at −1.", "At a charge of 0 the defect can capture a hole from the valence-band top, which frees 4.16 eV. The atoms then move, by 1.3 amu^½ Å in mass-weighted distance, and give 0.93 eV to phonons, so the emission peaks at 3.24 eV. Of that relaxation, 0.26 eV is the correction for the cell's size, mostly for the ions' polarisation beyond it. The motion and its forces are only those within the cell. By the forces that set off that motion, the phonons' mean energy is 77 meV, and so the Huang–Rhys factor is 12. That makes the band 0.63 eV wide at half its height in the cold, and 0.66 eV at 300 K. The two states' parabolas cross 2.8 eV up, which is the classical barrier to capture without light. Any error in DD-RSH-CAM's gap passes into these energies. Stiff modes rule the phonons' mean energy, so the Huang–Rhys factor is a lower bound. This isn't the light of a transition within Au's own d or f shells, which wasn't calculated. This hybrid's light wasn't checked against measurement.", "Where Au has a partly filled d or f shell, its levels are less sure, since its starting structures and spins come from semilocal functionals, and a hybrid too can misplace such a shell. That near the valence-band top, and at so high a charge, (+2/+1) may not lie in the gap at all, given the error of the correction for the cell's size.", "In the study in r²SCAN, the last hole at a charge of +2 is bound hardly more deeply, if at all, than one that traps itself in the perfect crystal, which gains 0.16 eV with its self-interaction avoided. So it may belong or pass to the host, and that charge may not be stable.", "The functionals r²SCAN, HSE06 and DD-RSH-CAM agree that this defect can turn positive (a donor level) or negative (an acceptor level), but not on its charges: in r²SCAN and HSE06 it is stable at a charge of +1, 0 and −1; in DD-RSH-CAM at +2, +1, 0 and −1. A level counts here however deep it is, and needn't dope the crystal. Of the levels that can be compared, (+1/0) differs most: r²SCAN, HSE06 and DD-RSH-CAM put it 55%, 58% and 60% of the way up their gaps, and differ by 5% of the gap. These results aren't independent: each hybrid starts from r²SCAN's structures and spins and tries no other charge, and r²SCAN takes HSE06's band edges.", "Across a series of dopants between the atoms in this crystal, r²SCAN, HSE06 and DD-RSH-CAM mostly agree on the trend of the levels that all three give as values. Among 9 dopants, 57 pairs of those levels have the same charges and lie at least 5% of the gap apart in some functional, and all three put 56 of these pairs in the same order. That leaves out any level that one of them doesn't settle, on which they may agree less. On whether a dopant can turn positive, negative, both or neither anywhere in the gap, they agree for 9 of the 9 whose stable charges all three give."]}, "run_times": {"this_property": ["Our DFT code, r²SCAN DFPT permittivity and Born charges with their ground state (14 atoms, 72 k-points, further k-points of its own for the field's response): 6 s on 16 vCPUs (Intel Xeon).", "Our DFT code, RPA@r²SCAN dielectric matrix at one q-point with its ground state (14 atoms, 3 k-points, 1,307 empty bands, 150 eV screening cutoff): 10 s on 16 vCPUs (AMD EPYC).", "Our DFT code, DD-RSH-CAM single point (14 atoms, 63 k-points): 14 s on 16 vCPUs (AMD EPYC).", "Our DFT code, DD-RSH-CAM's screened stand-in single point with band energies (14 atoms, 63 k-points, bands at 6 k-points): 41 s on 16 vCPUs (AMD EPYC).", "Our DFT code, r²SCAN single point (14 atoms, 72 k-points): 5 s on 4 vCPUs (AMD EPYC).", "Our DFT code, HSE06 single point with band energies (14 atoms, 63 k-points, bands at 6 k-points): 34 s on 16 vCPUs (AMD EPYC).", "Our DFT code, r²SCAN single point with band energies (14 atoms, 160 k-points, bands at 4 k-points): 6 s on 4 vCPUs (AMD EPYC).", "Our DFT code, r²SCAN DFPT Γ-point phonons, permittivity and Born charges with their ground state (14 atoms, 72 k-points, further k-points of its own for the field's response): 18 s on 16 vCPUs (AMD EPYC).", "pydefect, finite-size charge corrections, 24 runs: 2 to 4 s each on 4 vCPUs, summing to 69 s.", "Its runs, timed or not, include those on the perfect crystal, and the semilocal search for the defect's structures."]}}